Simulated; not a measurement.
{"formula": "Sc2RhSn6", "space_group": "Cmmm", "property": "Mössbauer parameters", "of": {"nucleus": "119Sn"}, "method": {"name": "r²SCAN", "program": "dft", "known_error": "In our tests its isomer shifts missed 27 measured ones by 0.12 mm/s on average, and its splittings were typically a quarter off, and too large for tin(II)."}, "notes": ["The parameters are for atoms at rest. Velocities are for the γ ray of 23.87 keV. The splitting has the sign of eQVzz, for the excited level's tabulated quadrupole moment Q of −132 mb (Stone, IAEA, INDC(NDS)-0833, 2021). A site's number counts its element's sites in the structure's order.", "The isomer shift is against CaSnO₃ or SnO₂, from the density at the nucleus by a straight line that is fitted to the measured shifts of 27 sites. How well it ranks similar crystals hasn't been tested.", "Spin–orbit coupling is left out, which can move the gradients at and beside Sn. In our tests it moved some heavy elements' by next to nothing, and Bi's in Bi₂Se₃ by over half.", "Where the asymmetry is near 1, the signs and Vzz's axis say little.", "The remaining notes are on the crystal's structure and ground state.", "r²SCAN puts grey tin, the reference for Sn, about 0.1 eV per atom too far below white tin, the metal (against the real difference in Mehl et al., arXiv:2010.07168). So a metal's formation energy can be about 0.1 eV too high for each Sn atom, as our fit to measured intermetallics also finds, with a wide scatter. That changes its energy above the hull only where elemental Sn is a competing phase."], "values": {"sites": {"Sn1": {"isomer_shift_mm_per_s": 2.0, "quadrupole_splitting_mm_per_s": -0.69, "Vzz_1e21_V_per_m2": 7.37, "asymmetry": 0.94, "Vzz_axis": "along a"}, "Sn2": {"isomer_shift_mm_per_s": 2.0, "quadrupole_splitting_mm_per_s": -0.7, "Vzz_1e21_V_per_m2": 7.86, "asymmetry": 0.64, "Vzz_axis": "along c"}, "Sn3": {"isomer_shift_mm_per_s": 2.13, "quadrupole_splitting_mm_per_s": -1.35, "Vzz_1e21_V_per_m2": 14.8, "asymmetry": 0.8, "Vzz_axis": "along b"}}, "mean_isomer_shift_mm_per_s": 2.04}, "structure": {"cell": {"a": 4.284, "b": 22.301, "c": 4.318}, "sites": [["Sc", "4i", 0, 0.181, 0], ["Rh", "2c", 0.5, 0, 0.5], ["Sn", "4i", 0, 0.4247, 0], ["Sn", "4j", 0, 0.0754, 0.5], ["Sn", "4j", 0, 0.2952, 0.5]], "relaxed_in": "r²SCAN", "starting_structure": "a calculated one, made by putting other elements into a structure from the Materials Project or the Crystallography Open Database and relaxing it with the learned potential PET-OMat"}, "ground_state": {"method": "r²SCAN", "program": "dft", "energy_above_hull_meV_per_atom": 25, "magnetic_order": "none"}, "notes_on_the_results": {"notes": ["By Löwdin's projections, Sn1's valence shell holds 1.41 s and 2.63 p electrons, of which the p orbital along the axis of Vzz holds 0.83 electrons, and the two across it 0.90 each on average; Sn2's valence shell holds 1.41 s and 2.62 p electrons, of which the p orbital along the axis of Vzz holds 0.82 electrons, and the two across it 0.90 each on average; Sn3's valence shell holds 1.48 s and 2.91 p electrons, of which the p orbital along the axis of Vzz holds 0.83 electrons, and the two across it 1.04 each on average. These counts move charge from anions to cations, so they compare only between sites with like neighbours, and to about 0.03 electron. In our tests such counts followed large changes of a gradient, but not always those of about 10%. In a few test crystals an s electron was worth about +3.6 mm/s of shift, and a p electron −0.4."]}, "run_times": {"this_property": ["r²SCAN single point with electric field gradients, 2 runs (9 atoms): 12 s (900 k-points) and 42 s (1,920 k-points) on 16 vCPUs.", "r²SCAN single point (9 atoms, 480 k-points): 35 s on 4 vCPUs (AMD EPYC).", "Together these used 17 vCPU-minutes."]}}